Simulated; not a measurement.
{"property": "capture of carriers at a defect's level", "host": "wurtzite AlN", "formula": "AlN", "space_group": "P6_3mc", "defect": "As on a site of Al", "symbol": "As_Al", "level": "(0/-1)", "series": ["Capture at the levels of As_Al in wurtzite AlN", "Capture at the (0/-1) level of As_Al in wurtzite AlN, alone and with a neighbouring defect", "Capture at the (0/-1) level of defects on a site of Al in wurtzite AlN", "Capture at the (0/-1) level of As on a cation's site, in several hosts"], "method": "Every value is calculated by DFT, and not measured, in our plane-wave PAW DFT code. Each is under its method's name: the screened hybrid HSE06; DD-r²SCAN, which is r²SCAN with a share of 1/ε∞ = 0.236 of unscreened exact exchange; the middle-range hybrid HISS; or plain r²SCAN, whose gap is too narrow. The cell has 160 sites, on r²SCAN's lattice, with one mean-value k-point and smooth cutoffs centred on 480 eV (HSE06 and HISS) and 510 eV (DD-r²SCAN and r²SCAN). Each charge's start came from a search of many sites, shapes and spins in r²SCAN and HSE06. HSE06 relaxed those starts. To find two states that a downhill path joins, one charge's structure is then given the other charge and relaxed. Each method relaxed both states at those spins, and followed each along the line through the minima, with closed shells kept unpolarised. Lower electronic states were searched for at both minima's structures, and not at the other points. The points take a looser SCF tolerance than the default, which moved a test's energy by under 0.2 meV. Where the carrier leaves its orbital on the defect, the difference of the two curves is extended as a straight line. Levels have Kumagai and Oba's correction (Phys. Rev. B 89, 195205), and count from that method's own band edges. The ions beyond the cell are added, as a second vibration that a point charge displaces, to the relaxation energies, Huang–Rhys factors, light, barriers and cross-sections. Cross-sections follow Alkauskas, Yan and Van de Walle (Phys. Rev. B 90, 075202), on each method's anharmonic curves. All take HSE06's electron–phonon coupling with the bands within 26 meV of the edge, uncorrected for the cell's charge, and a point charge's Sommerfeld factor at HSE06's harmonic mean mass. That analysis is by our own code. There is no spin–orbit coupling, dispersion term, vibrational entropy or narrowing of the gap by vibrations.", "lab_check": {"result": "This kind missed most of the marks that were set before it was compared with measurements. Only its levels passed. The figures are HSE06's, mostly for Si, Ge and GaN, and no gate oxide or silicon nitride was checked.", "levels": "Passed in HSE06 and DD-r²SCAN, and missed in the other two. 55 of 57 were found, and missed by 0.13 eV on average (10% of the gap), and by up to 0.67. DD-r²SCAN's missed by 0.13, HISS's by 0.18 and r²SCAN's by 0.28. Differences within a host missed by 0.14 eV, which is 90% of their mean size, though those over 0.2 eV had the right sign in 93% of pairs. The only three in oxides (Ga₂O₃ and ZnO) were all about 0.4 eV too shallow (34 to 71% of their depth). HSE06's gaps of GaN and AlN are 8% too narrow, and the other hybrids' 5 to 16% too wide. Oxides' gaps may be further off.", "relaxation_energies": "Missed. 20 were too large by 0.17 eV on average (53% of the measured mean), as an offset and not a factor, and the other hybrids' were larger still. In GaN about 0.07 eV of that comes from how the measured ones are defined. Changes within a host were good to 28%, and those over 0.1 eV had the right sign in 96% of pairs. Ten phonon energies were 37% too low, largely as they leave out the ions beyond the cell.", "light": "Missed. All 16 energies were too low, by 0.45 eV on average (17%; DD-r²SCAN's missed by 12% and HISS's by 11%) and by up to 1.3 in ZnO, though changes over 0.2 eV within a host all had the right sign. Ten widths in GaN were within 11% on average, but their order was unreliable.", "cross_sections": "Missed badly. 30 of 44 got a value. The 16 that release under three times their relaxation energy were off by a median factor of 10, and by up to 10⁵. The other 14 were off by a median factor of about 6,000, and by up to 10¹⁰ or more, nearly all too low, as were all 7 at attractive centres.", "barriers": "Missed. The cross-sections' own had a value for only 11, which missed by 0.02 eV on average, or as much as their size. Of the 16 classical barriers on the curves, 8 were under 0.1 eV, and the rest were 0.12 to 2.3 eV. So a high barrier or a small cross-section here doesn't show that the real capture is slow."}, "known_error": "A random sample, of 69 levels of 25 defects, was repeated in HSE06 in a cell about twice as large, at one k-point. In gaps over 2 eV the levels moved by 0.3% of the gap on average, the relaxation energies by 1.5% of their mean and the barriers by 5% of theirs. In narrower gaps those were 1.3%, 7% and 27%, the last mostly in a few cases. Cross-sections typically moved under twofold, but at worst by over 10⁵ (in Ge). By the later, fuller set of those repeats, about one in nine distances between the minima, and one in seven Huang–Rhys factors, moved by 10% or more. Searching 26 crossings in all coordinates changed their barriers by about 20% of their mean, and lowered 5 by over 0.1 eV. In a small cell, VASP's HSE06 repeated 172 sums of the two relaxation energies to 0.3% of their mean in the wider gaps, and to 0.5% in the narrower. In one more it ended in another electronic state, and was 55% higher. A barrier that rests on an extended curve is rough. Searching 47 defects again, with three times the random moves, found a state that was over 0.1 eV lower at 5 of their 154 stable charges (3%), all in oxides.", "definitions": "Q is the mass-weighted distance along the straight line from the higher charge's minimum (x = 0) to the lower's (x = 1). A charge's relaxation energy is its energy at the other's structure above its own minimum. Its phonon energy is from the cell's curvature along Q about that minimum, and its Huang–Rhys factor counts the phonons in its relaxation. A barrier on the curves is the least classical energy at which the two states meet, with the carrier at its band's edge. Tunnelling or a crossing off the line can make a real activation energy far lower, and a repulsive centre's field adds to it. Marcus's is (released − λ)²/4λ, for the mean relaxation energy λ, where the two are within twofold. A capture is inverted if it releases more than the final charge's relaxation energy. Light's energies are vertical ones, between the level and that band's edge. They're given where they lie in the gap and both charges keep the carrier on the defect, and don't show that it glows. A width is at half height, for a Gaussian. It takes one vibration along the line for all those in the cell, and so is narrower than they would give wherever soft and stiff ones both take part. A cross-section is for direct capture by many phonons alone, into one final structure, and is the coefficient over √(3kT/m), with the density-of-states mass. It leaves out capture through excited or hydrogen-like states, other vibrations, Auger capture and light, so a real one can be far larger. The carrier is taken to be in its band, though many oxides trap holes by themselves. A host's atom between the sites, with an empty site beside it, has sometimes just swung aside by about 1 Å, with its bonds whole. A small v is a vacancy.", "notes_with_values_in_HSE06_unless_they_name_another_method": ["Some of these results are doubtful; see the notes after them."], "band_gap_eV": {"HSE06": 5.59, "DD-r²SCAN": 6.65, "HISS": 6.62, "r²SCAN": 4.91}, "level_above_valence_band_eV": {"HSE06": 4.65, "DD-r²SCAN": 5.12, "HISS": 5.19, "r²SCAN": 3.99}, "distance_between_the_minima_u½Å": {"HSE06": 3.43, "DD-r²SCAN": 3.53, "HISS": 3.54, "r²SCAN": 3.46}, "longest_move_of_an_atom_Å": {"HSE06": 0.36, "DD-r²SCAN": 0.37, "HISS": 0.37, "r²SCAN": 0.37}, "part_of_each_relaxation_energy_from_ions_beyond_the_cell_eV": 0.2, "states": [{"charge": 0, "net_spin_μB": 0, "structure_in_HSE06": "One As lies on a 4-fold site of Al, with 3 N at 1.92 Å. Of the host's other atoms, these have drawn together: Al–N from 3.08 to 2.05 Å.", "relaxation_energy_eV": {"HSE06": 1.59, "DD-r²SCAN": 1.7, "HISS": 1.81, "r²SCAN": 1.5}, "phonon_energy_meV": {"HSE06": 42, "DD-r²SCAN": 43, "HISS": 45, "r²SCAN": 40}, "Huang_Rhys_factor": {"HSE06": 35.0, "DD-r²SCAN": 37.0, "HISS": 37.0, "r²SCAN": 35.0}}, {"charge": -1, "net_spin_μB": 1, "structure_in_HSE06": "One As lies 0.38 Å from a 4-fold site of Al, with 3 N at 1.94 to 2.49 Å. Of the host's other atoms, these have drawn together: Al–N from 3.08 to 2.08 Å.", "relaxation_energy_eV": {"HSE06": 1.42, "DD-r²SCAN": 1.6, "HISS": 1.63, "r²SCAN": 1.45}, "phonon_energy_meV": {"HSE06": 30, "DD-r²SCAN": 31, "HISS": 32, "r²SCAN": 30}, "Huang_Rhys_factor": {"HSE06": 42.0, "DD-r²SCAN": 47.0, "HISS": 47.0, "r²SCAN": 43.0}}], "electron_capture": {"reaction": "As_Al(0) + e⁻ → As_Al(-1)", "centre": "neutral", "energy_released_eV": {"HSE06": 0.95, "DD-r²SCAN": 1.53, "HISS": 1.42, "r²SCAN": 0.92}, "barrier_rests_on_an_extended_curve_in": "HSE06, DD-r²SCAN, HISS and r²SCAN", "barrier_on_the_curves_eV": {"HSE06": 0.07, "DD-r²SCAN": 0.0, "HISS": 0.02, "r²SCAN": 0.08}, "Marcus's_barrier_eV": {"HSE06": 0.05, "DD-r²SCAN": 0.0, "HISS": 0.01, "r²SCAN": 0.05}, "absorbed_light_that_frees_the_carrier_eV": {"HSE06": 2.54, "DD-r²SCAN": 3.23, "HISS": 3.23, "r²SCAN": 2.42}, "doubts_on_the_cross_section": "With the coupling at As_Al(0) instead, HSE06 gives 7.3e-17 cm², though that coupling may be another orbital's.", "direct_multiphonon_cross_section_at_300_K_cm²": {"HSE06": 9.7e-16, "DD-r²SCAN": 8.6e-15, "HISS": 5.7e-15, "r²SCAN": 6.8e-16}, "its_range_among_the_hybrids_in_decades": 0.9, "in_HSE06": {"coupling_eV_per_u½Å": 0.028, "coupling_taken_at": "As_Al(-1)", "Sommerfeld_factor_at_300_K": 1.0, "coefficient_at_300_K_cm³_per_s": 2.1e-08, "cross_section_cm²": {"150 K": 7.5e-16, "450 K": 1.1e-15}, "its_activation_energy_near_300_K_eV": 0.01}}, "hole_capture": {"reaction": "As_Al(-1) + h⁺ → As_Al(0)", "centre": "attractive", "energy_released_eV": {"HSE06": 4.65, "DD-r²SCAN": 5.12, "HISS": 5.19, "r²SCAN": 3.99}, "barrier_rests_on_an_extended_curve_in": "HSE06, DD-r²SCAN and HISS", "barrier_on_the_curves_eV": {"HSE06": "over 2.5", "DD-r²SCAN": "over 2.5", "HISS": "over 2.5", "r²SCAN": "not found, as too few points count"}, "Marcus's_barrier_eV": {"HSE06": 1.64, "DD-r²SCAN": 1.81, "HISS": 1.76, "r²SCAN": 1.06}, "emitted_light_eV": {"HSE06": 3.06, "DD-r²SCAN": 3.41, "HISS": 3.39, "r²SCAN": 2.49}, "its_width_at_0_K_eV": {"HSE06": 0.54, "DD-r²SCAN": 0.55, "HISS": 0.57, "r²SCAN": 0.53}, "doubts_on_the_cross_section": "An attractive centre often captures much faster through its hydrogen-like states.", "direct_multiphonon_cross_section_at_300_K_cm²": {"HSE06": "under 1e-24", "DD-r²SCAN": "under 1e-24", "HISS": "under 1e-24"}, "in_HSE06": {"coupling_eV_per_u½Å": 0.011, "coupling_taken_at": "As_Al(-1)", "Sommerfeld_factor_at_300_K": 16.0}}, "agreement_between_methods": {"the_level_lies": {"in the gap's upper half": "HSE06, DD-r²SCAN, HISS and r²SCAN"}, "the_lower_barrier_on_the_curves_is": {"the electron's": "HSE06, DD-r²SCAN and HISS"}, "the_electron's_capture_is": {"not inverted": "HSE06, DD-r²SCAN, HISS and r²SCAN"}, "the_hole's_capture_is": {"inverted": "HSE06, DD-r²SCAN, HISS and r²SCAN"}, "range_of_λ_among_the_hybrids_as_percent_of_its_mean": 13}, "atoms_in_HSE06": {"orbital_that_takes_the_carrier": "By Löwdin's projections at x = 0.5 and one k-point, which can make like atoms differ, it has 44% on As1 (mostly p) and 21% on N2 (mostly p), and 3% on the half of the atoms that is furthest from the defect.", "bonds_and_near_distances_that_change_most_Å_from_0_to_-1": ["N2–As1 1.917 → 2.488", "Al3–N2 1.937 → 1.825", "Al2–N2 1.936 → 1.824", "Al5–N2 1.898 → 1.823", "N3–Al4 1.937 → 1.899", "Al1–N1 1.937 → 1.899"], "columns": "atom | place at x = 0, in Å from the defect's middle | move to x = 1, in Å | moments at x = 0 and 1, in μB | Bader charges likewise", "nearest_atoms": ["As1 | 0.00 0.00 0.00 | -0.30 -0.17 0.12 | 0.00 0.42 | 1.39 0.83", "N1 | 0.00 -1.77 -0.73 | -0.01 -0.11 -0.03 | 0.00 0.04 | -2.15 -2.19", "N2 | 1.54 0.89 -0.72 | 0.19 0.11 0.00 | 0.00 0.19 | -2.15 -2.27", "N3 | -1.54 0.89 -0.72 | -0.09 0.05 -0.03 | 0.00 0.04 | -2.15 -2.18", "Al1 | -1.56 -2.68 -0.02 | -0.01 0.01 0.01 | 0.00 0.04 | 2.48 2.48", "Al2 | 3.10 0.00 -0.02 | 0.00 0.03 -0.01 | 0.00 0.01 | 2.48 2.48", "Al3 | 1.54 2.70 -0.02 | 0.03 -0.01 -0.01 | 0.00 0.01 | 2.48 2.48", "Al4 | -3.11 0.00 -0.02 | 0.01 -0.01 0.01 | 0.00 0.04 | 2.48 2.48", "Al5 | 1.55 0.90 -2.62 | 0.03 0.01 0.08 | 0.00 0.01 | 2.48 2.48"]}, "curves_in_HSE06": {"columns": "x | Q in u½Å | the cell's energy in eV above its own minimum, of As_Al(0) | of As_Al(-1). Brackets mark a point that the curve leaves out, as one charge's electrons are changing their state there or before it, and a dash one that wasn't obtained.", "points": ["-0.73 | -2.51 | 2.674 | –", "-0.59 | -2.02 | 1.463 | –", "-0.43 | -1.46 | 0.647 | –", "-0.28 | -0.95 | 0.232 | (1.589)", "0.00 | 0.00 | 0.000 | (1.220)", "0.25 | 0.86 | 0.125 | 0.727", "0.50 | 1.71 | 0.432 | 0.328", "0.75 | 2.57 | 0.863 | 0.082", "1.00 | 3.43 | 1.392 | 0.000", "1.33 | 4.54 | 2.199 | 0.136", "1.69 | 5.78 | 3.183 | 0.585", "2.08 | 7.13 | (4.307) | 1.381", "2.51 | 8.59 | (5.721) | 2.618"]}, "host_crystal": {"primitive_cell_Å": ["3.1071 0.0000 0.0000", "-1.5536 2.6908 0.0000", "0.0000 0.0000 4.9789"], "supercell_matrix": [[-4, 0, 0], [1, -2, 2], [2, 5, 0]], "nearest_image_Å": 12.4, "means_over_directions_in_r²SCAN": {"optical_permittivity": 4.24, "static_permittivity": 8.23, "mean_longitudinal_optical_phonon_meV": 113}, "masses_of_one_band_and_valley_in_HSE06": {"electron": {"density_of_states": 0.3, "harmonic_mean": 0.3}, "hole": {"density_of_states": 1.6, "harmonic_mean": 0.64}}}, "notes_on_the_results": {"notes_with_values_in_HSE06_unless_they_name_another_method": ["As_Al(-1) is never the lowest charge (a negative U), by at least 0.08 eV: 0 and -2 are equal at 4.56 eV from the valence band's edge.", "In HSE06, DD-r²SCAN, HISS and r²SCAN the carrier changes its orbital on the defect between the minima. The curves keep to one orbital, so barriers beyond that change are less sure."]}, "run_times": ["HSE06 relaxation and search for lower electronic states in our DFT code, 3 runs (160 atoms): 17 to 18 s each on one H100.", "HSE06 in our DFT code: both charges' relaxations, the points of both curves, and the searches for lower electronic states (160 atoms): 121 s on one H100.", "HSE06 relaxation of the perfect supercell, and band edges in the primitive cell, in our DFT code (160 atoms): 16 s on one H200.", "HSE06 electron–phonon couplings with the band edges in our DFT code (160 atoms): 78 s on one H100.", "DD-r²SCAN in our DFT code: both charges' relaxations, the points of both curves, and the searches for lower electronic states (160 atoms): 143 s on one H100.", "DD-r²SCAN relaxation of the perfect supercell, and band edges in the primitive cell, in our DFT code (160 atoms): 17 s on one H200.", "HISS in our DFT code: both charges' relaxations, the points of both curves, and the searches for lower electronic states (160 atoms): 168 s on one H100.", "HISS relaxation of the perfect supercell, and band edges in the primitive cell, in our DFT code (160 atoms): 34 s on one H200.", "r²SCAN in our DFT code: both charges' relaxations, the points of both curves, and the searches for lower electronic states (160 atoms): 509 s on 32 vCPUs (AMD EPYC 9755).", "r²SCAN relaxation of the perfect supercell, and band edges in the primitive cell, in our DFT code (160 atoms): 12 s on one H200."]}